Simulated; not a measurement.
{"formula": "KHCO3", "space_group": "P2_1/c", "property": "dielectric response", "method": {"name": "r²SCAN perturbation theory for the field, and r²SCAN+rVV10 finite displacements for the vibrations, at 0 K", "program": "dft"}, "notes": ["Any group that turns in the real crystal, and would add to the static permittivity, is held here in one orientation.", "The indices and the reflectance, at normal incidence, hold well below the gap and above the vibrations, and the polarisability is by Clausius and Mossotti's relation. A single permittivity is a mean over directions, and the single index and the reflectance follow from the mean electronic permittivity. The principal indices are listed lowest first, and the birefringence is their spread.", "Tensors have x along a and y in the plane of a and b, and a Born tensor is that of the atom at its site's listed position, with a row for each direction of the field. An element's sites are numbered in the structure's order.", "The listed frequencies are harmonic, at Γ and transverse, with each degenerate set given once. Stability away from Γ wasn't calculated.", "The remaining notes are on the crystal's structure and ground state.", "The gap in r²SCAN+rVV10 is typically 20 to 30% too narrow, by our tests."], "caution": "Some of these results are doubtful; see the notes after them.", "values": {"static_permittivity": 4.72, "electronic_permittivity": 2.24, "ionic_permittivity": 2.48, "refractive_index": 1.5, "principal_refractive_indices": [1.395, 1.501, 1.587], "birefringence": 0.191, "reflectance_below_the_gap": 0.04, "electronic_polarisability_Å3_per_formula_unit": 5.08, "static_permittivity_tensor": [[4.06, 0, -0.61], [0, 4.6, 0], [-0.61, 0, 5.49]], "electronic_permittivity_tensor": [[2.11, 0, -0.26], [0, 2.25, 0], [-0.26, 0, 2.36]], "born_charges_e": [{"site": "K", "mean": 1.21, "tensor": [[1.19, -0.01, -0.04], [-0.01, 1.28, -0.05], [-0.03, 0, 1.15]]}, {"site": "H", "mean": 0.79, "tensor": [[0.64, -0.09, -0.55], [-0.06, 0.27, 0.12], [-0.56, 0.18, 1.47]]}, {"site": "C", "mean": 1.98, "tensor": [[1.19, -0.12, -1.2], [-0.11, 2.42, 0.07], [-1.19, 0.11, 2.33]]}, {"site": "O1", "mean": -1.35, "tensor": [[-1.18, 0.08, 0.72], [0.1, -0.96, -0.15], [0.68, -0.12, -1.91]]}, {"site": "O2", "mean": -1.25, "tensor": [[-0.86, -0.2, 0.56], [-0.22, -1.36, 0.31], [0.57, 0.34, -1.53]]}, {"site": "O3", "mean": -1.38, "tensor": [[-0.98, -0.35, 0.52], [-0.3, -1.64, 0.33], [0.54, 0.5, -1.52]]}], "infrared_active_frequencies_cm-1": [66, 76, 118, 125, 141, 144, 146, 152, 164, 166, 174, 188, 189, 278, 284, 672, 672, 706, 711, 819, 820, 1022, 1024, 1037, 1040, 1408, 1411, 1421, 1456, 1648, 1684, 2859, 2980], "permittivity_that_each_adds": [0.0, 0.0, 0.0, 0.01, 0.01, 0.33, 0.22, 0.04, 0.2, 0.6, 0.25, 0.02, 0.26, 0.11, 0.0, 0.0, 0.0, 0.02, 0.0, 0.02, 0.0, 0.01, 0.01, 0.03, 0.0, 0.02, 0.04, 0.06, 0.02, 0.07, 0.02, 0.08, 0.0], "other_optical_frequencies_cm-1": [37, 43, 81, 102, 109, 116, 123, 125, 143, 148, 150, 173, 203, 207, 235, 239, 240, 264, 641, 642, 677, 678, 821, 822, 988, 988, 1045, 1045, 1308, 1309, 1489, 1495, 1691, 1710, 2737, 2738], "highest_polar_longitudinal_frequency_cm-1": 3003}, "measured": ["The measured refractive index is 1.482, for light polarised along b (quoted by Fleischer et al., U.S. Geological Survey Bulletin 1627, 1984). In this crystal's measurements, a, b and c should be those of about 3.71, 5.63 and 15.14 Å. They haven't been renamed to suit the calculated cell, which may name its axes otherwise, as may the papers.", "An index that is measured with visible or near-infrared light lies above its long-wavelength limit, and the more so the nearer the light is to the gap.", "Measured: refractive index 1.482 (monoclinic, at 589 nm)."], "structure": {"cell": {"a": 3.62, "b": 5.572, "c": 14.984, "beta": 105.48}, "sites": [["K", "4e", 0.0364, 0.0363, 0.166], ["H", "4e", 0.4818, 0.6948, 0.014], ["C", "4e", 0.3761, 0.5266, 0.1182], ["O", "4e", 0.2816, 0.5473, 0.1923], ["O", "4e", 0.4213, 0.7328, 0.0748], ["O", "4e", 0.4321, 0.1703, 0.5816]], "relaxed_in": "r²SCAN+rVV10", "starting_structure": "a measured one, of the deuterated compound, from the Crystallography Open Database"}, "ground_state": {"method": "r²SCAN+rVV10", "program": "dft", "energy_above_hull_meV_per_atom": 0, "magnetic_order": "none"}, "notes_on_the_results": {"notes": ["Light that passes straight through the layers has indices of 1.442 and 1.501, which differ by 0.059.", "For a field straight across the layers the static permittivity is 5.49. Of the 2.48 that the ions add to the mean permittivity, 0.60 comes from the vibration at 166 cm⁻¹ (kinetic energy 54% K and 40% O), 0.33 from that at 144 cm⁻¹ (67% O and 29% K) and 0.26 from that at 189 cm⁻¹ (50% O and 44% K). The polar vibrations' mean frequency, weighted by what each adds and taken over inverse squares, is 180 cm⁻¹.", "The lowest optical vibration's kinetic energy is 58% O, 30% K and 12% C, and the highest one's 94% H.", "A proton lies in a short hydrogen bond, which harmonic vibrations describe poorly.", "The structure's symmetry forbids piezoelectricity.", "The remaining notes are on the crystal's structure and ground state.", "Its volume ends 5% smaller than in the measured structure from which it began. The calculation leaves out thermal and zero-point expansion."], "on_the_method": {"known_error": "In our tests against measurements, in r²SCAN, electronic permittivities of main-group and closed-shell compounds were typically 4% too high (65 crystals), and static ones under 20 were 4% off (85, mostly measured at room temperature), but no tested crystal was molecular or hydrogen-bonded."}}, "run_times": {"this_property": ["r²SCAN+rVV10 finite-difference Γ-point phonons with their ground state (24 atoms, 30 k-points): 2.1 min on 16 vCPUs (Intel Xeon).", "r²SCAN DFPT permittivity and Born charges with their ground state (24 atoms, 30 k-points, further k-points of its own for the field's response): 15 s on 16 vCPUs (AMD EPYC).", "Together these used 38 vCPU-minutes."]}}